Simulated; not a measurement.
{"material": "CuAu(101) on NbSi₂(11−21) (C40 structure)", "family": "metal films on silicides and a germanide", "design": {"metal": "CuAu(101)", "substrate": "NbSi2(11-21)"}, "interface": "CuAu(101) on NbSi₂(11−21) (C40 structure)", "metal_structure": "L1₀", "model": "A clean film on a clean face, at 0 K. It is strained to a common cell with at least six of its atoms to a layer, and never to a smaller one or a multiple of that, even where the two lattices match, so it usually meets the face at many different sites. The work of adhesion is the work to part them, or twice the metal's surface energy if that is less. The contact angle follows from it by the Young–Dupré equation.", "method": "r²SCAN+rVV10 with PAW at 450 eV, in the DFT code. The learned potential PET-MAD searched for the face's reconstruction and the film's placing, and DFT relaxed the lowest that it found, with the ceramic's lower half held and the film's outer layers rigid. There is no dipole correction. Each material's crystal and surface energy, and an insulator's band edges, were calculated once beforehand, and aren't among this design's timed runs.", "check_against_measurements": {"summary": "No measurement of wetting was found for these crystals, so the values are unchecked. On insulating oxides and halides, the same method's changes were 0.73 J/m² off, against 0.84 for predicting none.", "properties": {}}, "warnings": ["The film is perfectly ordered, and none of its elements is let gather at a face. Its contact angle is only formal."], "work_of_adhesion_J_per_m2": 2.7, "work_to_part_J_per_m2": 2.7, "work_to_part_before_sides_relax_J_per_m2": 3.05, "work_to_part_by_PET_MAD_J_per_m2": 2.38, "given_back_as_sides_relax_J_per_m2": {"film": 0.28, "ceramic": 0.06}, "contact_angle_degrees": 23, "metal_surface_energy_J_per_m2": 1.41, "ceramic_surface_energy_mean_of_both_faces_J_per_m2": 2.28, "first_layer_above_highest_ceramic_atom_angstrom": 1.87, "first_layer_to_nearest_ceramic_atom": {"Au–Si": {"least_angstrom": 2.52, "mean_angstrom": 2.71, "film_atoms": 9, "film_atoms_near_the_least": 8, "near_means_within_angstrom": 0.35}, "Au–Nb": {"least_angstrom": 2.77, "mean_angstrom": 3.03, "film_atoms": 9, "film_atoms_near_the_least": 7, "near_means_within_angstrom": 0.35}, "Cu–Si": {"least_angstrom": 2.32, "mean_angstrom": 2.53, "film_atoms": 9, "film_atoms_near_the_least": 8, "near_means_within_angstrom": 0.35}, "Cu–Nb": {"least_angstrom": 2.67, "mean_angstrom": 2.89, "film_atoms": 9, "film_atoms_near_the_least": 7, "near_means_within_angstrom": 0.35}}, "in_the_top_angstrom_of_a_cell_of_the_bare_face": "6 Si and 3 Nb", "area_angstrom2": 116.0, "film_principal_strains": [0.0288, -0.0294], "angle_as_laid_between_film_shortest_in_plane_bond_and_face_shortest_repeat_degrees": 0.0, "k_mesh": [3, 2, 1], "crystals": ["NbSi₂ is indexed in P6222, with a = 4.783 Å, c = 6.579 Å, as DFT relaxed it. It started from the Crystallography Open Database's entry 1532204, which PET-MAD relaxed first.", "CuAu is indexed in P4/mmm, with a = 2.845 Å, c = 3.533 Å, as DFT relaxed it. It started from the Crystallography Open Database's entry 9004223, which PET-MAD relaxed first."], "structure_relaxed_by_PET_MAD": {"cell_angstrom": [[-4.219, 7.13, 0.0], [-12.049, -7.13, 0.0], [0.0, 0.0, 27.195]], "elements": ["Si", "Si", "Nb", "Nb", "Si", "Si", "Si", "Si", "Si", "Si", "Nb", "Nb", "Si", "Si", "Nb", "Nb", "Si", "Si", "Si", "Si", "Nb", "Nb", "Si", "Si", "Si", "Si", "Si", "Si", "Nb", "Nb", "Si", "Si", "Nb", "Nb", "Si", "Si", "Si", "Si", "Nb", "Nb", "Si", "Si", "Si", "Si", "Si", "Si", "Nb", "Nb", "Si", "Si", "Nb", "Nb", "Si", "Si", "Si", "Si", "Nb", "Nb", "Si", "Si", "Nb", "Nb", "Si", "Si", "Si", "Si", "Si", "Si", "Nb", "Nb", "Si", "Si", "Cu", "Cu", "Cu", "Cu", "Cu", "Cu", "Cu", "Cu", "Cu", "Au", "Au", "Au", "Au", "Au", "Au", "Au", "Au", "Au", "Cu", "Cu", "Cu", "Cu", "Cu", "Cu", "Cu", "Cu", "Cu", "Au", "Au", "Au", "Au", "Au", "Au", "Au", "Au", "Au", "Cu", "Cu", "Cu", "Cu", "Cu", "Cu", "Cu", "Cu", "Cu", "Au", "Au", "Au", "Au", "Au", "Au", "Au", "Au", "Au", "Cu", "Cu", "Cu", "Cu", "Cu", "Cu", "Cu", "Cu", "Cu", "Au", "Au", "Au", "Au", "Au", "Au", "Au", "Au", "Au"], "positions_angstrom": [[-11.003, -2.495, 5.5], [-7.088, 4.636, 5.5], [-12.368, -0.097, 5.618], [-4.234, -0.097, 5.618], [-5.498, 2.264, 5.646], [-9.413, -4.866, 5.646], [-3.951, 4.312, 5.845], [-7.866, -2.818, 5.845], [-2.409, 1.698, 5.892], [-10.544, 1.698, 5.892], [-9.277, -0.609, 5.936], [-1.142, -0.609, 5.936], [-13.414, -2.307, 6.196], [-5.279, -2.307, 6.196], [-12.003, -4.702, 6.349], [-8.088, 2.428, 6.349], [-6.748, 0.116, 6.238], [-14.882, 0.116, 6.238], [-4.27, 1.526, 7.702], [-12.404, 1.526, 7.702], [-5.663, 3.879, 7.78], [-9.578, -3.251, 7.78], [-10.955, -0.915, 7.817], [-2.821, -0.915, 7.817], [-1.043, 0.904, 8.132], [-9.177, 0.904, 8.132], [-3.922, 5.809, 8.062], [-7.837, -1.321, 8.062], [-2.459, 3.388, 8.029], [-6.374, -3.742, 8.029], [-6.728, 1.596, 8.445], [-10.642, -5.534, 8.445], [-13.456, -0.742, 8.499], [-5.321, -0.742, 8.499], [-12.049, -3.081, 8.552], [-8.134, 4.05, 8.552], [-9.581, -1.641, 9.948], [-5.681, 5.497, 9.949], [-2.847, 0.733, 10.017], [-10.981, 0.73, 10.015], [-4.194, 3.094, 10.034], [-8.108, -4.033, 10.036], [-14.496, -2.221, 10.354], [-6.356, -2.213, 10.369], [-13.159, -4.469, 10.359], [-9.233, 2.647, 10.388], [-7.809, 0.21, 10.426], [-11.727, -6.924, 10.394], [-12.031, -1.558, 10.678], [-3.903, -1.55, 10.693], [-10.635, -3.894, 10.77], [-6.727, 3.246, 10.74], [-5.328, 0.899, 10.792], [-13.474, 0.919, 10.826], [-2.874, 2.419, 12.19], [-11.024, 2.394, 12.162], [-4.248, 4.698, 12.215], [-8.128, -2.451, 12.252], [-9.56, -0.174, 12.269], [-1.409, -0.112, 12.304], [-13.116, -2.911, 12.567], [-4.996, -2.906, 12.596], [-11.784, -5.321, 12.577], [-7.764, 1.838, 12.66], [-14.527, -0.622, 12.613], [-6.406, -0.549, 12.74], [-5.29, 2.36, 12.87], [-9.166, -4.761, 12.972], [-3.89, 0.107, 12.89], [-12.02, 0.067, 12.866], [-10.611, -2.276, 13.057], [-6.758, 4.878, 13.045], [-18.944, 3.853, 14.772], [-14.923, 6.238, 15.089], [-22.732, 1.248, 14.62], [-17.754, 1.676, 14.076], [-13.486, 3.874, 14.874], [-21.459, -1.058, 14.953], [-15.967, -1.043, 14.653], [-12.214, 1.481, 15.113], [-20.138, -3.431, 14.964], [-20.111, 1.532, 15.257], [-16.164, 3.786, 15.1], [-24.244, -0.872, 14.917], [-18.52, -0.686, 15.182], [-14.887, 1.372, 14.805], [-22.859, -3.282, 14.957], [-21.618, 3.867, 14.954], [-17.582, 6.151, 15.079], [-25.876, 1.442, 14.288], [-20.571, 2.929, 17.331], [-16.494, 5.244, 17.303], [-24.55, 0.533, 17.128], [-19.151, 0.469, 17.392], [-15.069, 2.813, 17.252], [-23.124, -1.861, 17.222], [-17.694, -1.934, 17.298], [-13.705, 0.54, 17.218], [-21.677, -4.268, 17.122], [-17.837, 2.832, 17.138], [-13.768, 5.269, 17.216], [-21.87, 0.461, 17.174], [-16.411, 0.474, 17.072], [-12.345, 2.934, 17.243], [-20.39, -1.904, 17.215], [-19.209, 5.247, 17.194], [-15.129, 7.696, 17.242], [-23.216, 2.837, 17.151], [-18.029, 4.346, 19.478], [-14.012, 6.723, 19.478], [-22.045, 1.97, 19.478], [-16.622, 1.97, 19.478], [-12.606, 4.346, 19.478], [-20.638, -0.407, 19.478], [-15.216, -0.407, 19.478], [-11.199, 1.97, 19.478], [-19.232, -2.784, 19.478], [-19.334, 1.97, 19.478], [-15.317, 4.346, 19.478], [-23.35, -0.407, 19.478], [-17.927, -0.407, 19.478], [-13.911, 1.97, 19.478], [-21.943, -2.784, 19.478], [-20.74, 4.346, 19.478], [-16.724, 6.723, 19.478], [-24.756, 1.97, 19.478], [-19.609, 3.411, 21.694], [-15.592, 5.788, 21.694], [-23.625, 1.034, 21.694], [-18.202, 1.034, 21.694], [-14.186, 3.411, 21.694], [-22.219, -1.342, 21.694], [-16.796, -1.342, 21.694], [-12.78, 1.034, 21.694], [-20.812, -3.719, 21.694], [-16.897, 3.411, 21.694], [-12.881, 5.788, 21.694], [-20.914, 1.034, 21.694], [-15.491, 1.034, 21.694], [-11.475, 3.411, 21.694], [-19.507, -1.342, 21.694], [-18.304, 5.788, 21.694], [-14.288, 8.165, 21.694], [-22.32, 3.411, 21.694]]}, "structure_relaxed_by_DFT": {"cell_angstrom": [[-4.219, 7.13, 0.0], [-12.049, -7.13, 0.0], [0.0, 0.0, 27.195]], "elements": ["Si", "Si", "Nb", "Nb", "Si", "Si", "Si", "Si", "Si", "Si", "Nb", "Nb", "Si", "Si", "Nb", "Nb", "Si", "Si", "Si", "Si", "Nb", "Nb", "Si", "Si", "Si", "Si", "Si", "Si", "Nb", "Nb", "Si", "Si", "Nb", "Nb", "Si", "Si", "Si", "Si", "Nb", "Nb", "Si", "Si", "Si", "Si", "Si", "Si", "Nb", "Nb", "Si", "Si", "Nb", "Nb", "Si", "Si", "Si", "Si", "Nb", "Nb", "Si", "Si", "Nb", "Nb", "Si", "Si", "Si", "Si", "Si", "Si", "Nb", "Nb", "Si", "Si", "Cu", "Cu", "Cu", "Cu", "Cu", "Cu", "Cu", "Cu", "Cu", "Au", "Au", "Au", "Au", "Au", "Au", "Au", "Au", "Au", "Cu", "Cu", "Cu", "Cu", "Cu", "Cu", "Cu", "Cu", "Cu", "Au", "Au", "Au", "Au", "Au", "Au", "Au", "Au", "Au", "Cu", "Cu", "Cu", "Cu", "Cu", "Cu", "Cu", "Cu", "Cu", "Au", "Au", "Au", "Au", "Au", "Au", "Au", "Au", "Au", "Cu", "Cu", "Cu", "Cu", "Cu", "Cu", "Cu", "Cu", "Cu", "Au", "Au", "Au", "Au", "Au", "Au", "Au", "Au", "Au"], "positions_angstrom": [[-11.003, -2.495, 5.5], [-7.088, 4.636, 5.5], [-12.368, -0.097, 5.618], [-4.234, -0.097, 5.618], [-5.498, 2.264, 5.646], [-9.413, -4.866, 5.646], [-3.951, 4.312, 5.845], [-7.866, -2.818, 5.845], [-2.409, 1.698, 5.892], [-10.544, 1.698, 5.892], [-9.277, -0.609, 5.936], [-1.142, -0.609, 5.936], [-13.414, -2.307, 6.196], [-5.279, -2.307, 6.196], [-12.003, -4.702, 6.349], [-8.088, 2.428, 6.349], [-6.748, 0.116, 6.238], [-14.882, 0.116, 6.238], [-4.27, 1.526, 7.702], [-12.404, 1.526, 7.702], [-5.663, 3.879, 7.78], [-9.578, -3.251, 7.78], [-10.955, -0.915, 7.817], [-2.821, -0.915, 7.817], [-1.043, 0.904, 8.132], [-9.177, 0.904, 8.132], [-3.922, 5.809, 8.062], [-7.837, -1.321, 8.062], [-2.459, 3.388, 8.029], [-6.374, -3.742, 8.029], [-6.728, 1.596, 8.445], [-10.642, -5.534, 8.445], [-13.456, -0.742, 8.499], [-5.321, -0.742, 8.499], [-12.049, -3.081, 8.552], [-8.134, 4.05, 8.552], [-9.581, -1.644, 9.957], [-5.677, 5.491, 9.954], [-2.834, 0.735, 10.026], [-10.972, 0.737, 10.02], [-4.204, 3.105, 10.025], [-8.12, -4.017, 10.035], [-14.492, -2.218, 10.369], [-6.352, -2.214, 10.377], [-13.173, -4.462, 10.394], [-9.244, 2.66, 10.415], [-7.826, 0.219, 10.454], [-11.744, -6.927, 10.424], [-12.045, -1.548, 10.656], [-3.908, -1.548, 10.659], [-10.645, -3.889, 10.774], [-6.726, 3.243, 10.743], [-5.337, 0.884, 10.796], [-13.478, 0.905, 10.809], [-2.886, 2.429, 12.228], [-11.026, 2.403, 12.19], [-4.262, 4.69, 12.18], [-8.139, -2.436, 12.214], [-9.56, -0.125, 12.288], [-1.408, -0.102, 12.337], [-13.103, -2.866, 12.571], [-4.986, -2.847, 12.603], [-11.766, -5.3, 12.598], [-7.772, 1.885, 12.687], [-14.569, -0.596, 12.678], [-6.435, -0.522, 12.779], [-5.279, 2.344, 12.877], [-9.158, -4.766, 12.93], [-3.882, 0.072, 12.853], [-12.026, 0.063, 12.848], [-10.594, -2.27, 12.988], [-6.732, 4.844, 13.003], [-18.938, 3.824, 14.8], [-14.912, 6.194, 15.057], [-22.828, 1.328, 14.694], [-17.753, 1.689, 14.089], [-13.485, 3.863, 14.858], [-21.512, -1.033, 14.94], [-15.964, -1.03, 14.658], [-12.226, 1.485, 15.108], [-20.136, -3.464, 14.946], [-20.167, 1.503, 15.22], [-16.146, 3.791, 15.111], [-24.244, -0.895, 14.89], [-18.51, -0.682, 15.148], [-14.86, 1.369, 14.815], [-22.861, -3.302, 14.951], [-21.609, 3.883, 14.952], [-17.573, 6.141, 15.089], [-25.879, 1.415, 14.341], [-20.58, 2.921, 17.287], [-16.502, 5.231, 17.285], [-24.554, 0.536, 17.068], [-19.156, 0.466, 17.341], [-15.075, 2.788, 17.224], [-23.13, -1.87, 17.185], [-17.709, -1.938, 17.265], [-13.716, 0.526, 17.203], [-21.666, -4.283, 17.068], [-17.865, 2.825, 17.094], [-13.763, 5.261, 17.183], [-21.875, 0.447, 17.163], [-16.421, 0.471, 17.039], [-12.34, 2.926, 17.219], [-20.393, -1.907, 17.154], [-19.23, 5.238, 17.156], [-15.131, 7.683, 17.187], [-23.216, 2.833, 17.127], [-18.029, 4.342, 19.409], [-14.013, 6.719, 19.409], [-22.045, 1.966, 19.409], [-16.622, 1.966, 19.409], [-12.606, 4.342, 19.409], [-20.639, -0.411, 19.409], [-15.216, -0.411, 19.409], [-11.2, 1.966, 19.409], [-19.232, -2.788, 19.409], [-19.334, 1.966, 19.409], [-15.318, 4.342, 19.409], [-23.35, -0.411, 19.409], [-17.927, -0.411, 19.409], [-13.911, 1.966, 19.409], [-21.944, -2.788, 19.409], [-20.74, 4.342, 19.409], [-16.724, 6.719, 19.409], [-24.757, 1.966, 19.409], [-19.609, 3.407, 21.625], [-15.593, 5.784, 21.625], [-23.626, 1.03, 21.625], [-18.203, 1.03, 21.625], [-14.186, 3.407, 21.625], [-22.219, -1.346, 21.625], [-16.796, -1.346, 21.625], [-12.78, 1.03, 21.625], [-20.812, -3.723, 21.625], [-16.898, 3.407, 21.625], [-12.881, 5.784, 21.625], [-20.914, 1.03, 21.625], [-15.491, 1.03, 21.625], [-11.475, 3.407, 21.625], [-19.508, -1.346, 21.625], [-18.304, 5.784, 21.625], [-14.288, 8.161, 21.625], [-22.32, 3.407, 21.625]]}, "run_times": ["search of a film's placings with PET-MAD (144 atoms): 91 s on 16 vCPUs (AMD EPYC).", "r²SCAN+rVV10 relaxation of a slab, 5 runs (72 to 144 atoms): 78 to 952 s each on 16 vCPUs (AMD EPYC, Intel Xeon)."]}